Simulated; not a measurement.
{"formula": "Y3MoO7", "space_group": "C222_1", "property": "magnetic ground state among collinear orders", "method": {"name": "r²SCAN+U (U = 2.7 eV on Mo)", "program": "dft", "known_error": "On oxides and halides with a U in our tests, it told rightly whether a magnet has a net moment or is an antiferromagnet in 158 of 184, missed measured ordered moments by 0.3 μB on average, and gave an order to 10 of 11 that really have none."}, "notes": ["The moments are spins alone, and a site's is that within a sphere whose radius is about 0.4 of its atom's shortest bond. That holds only a third to three quarters of a 4d or 5d ion's spin.", "The gap in r²SCAN+U may be too narrow, but a U on Mo or W can also open a gap in a crystal that is really a metal.", "A U can give moments to a compound with one d electron that really has none, as it does the metal SrVO₃, and VO₂, whose ions really pair."], "caution": "Some of these results are doubtful; see the notes after them.", "structure": {"cell": {"a": 7.443, "b": 10.436, "c": 7.407}, "sites": [["Y", "4a", 0.0246, 0, 0], ["Y", "8c", 0.2321, 0.2675, 0.7545], ["Mo", "4a", 0.5017, 0, 0], ["O", "4b", 0, 0.1307, 0.25], ["O", "4b", 0, 0.5727, 0.25], ["O", "4b", 0, 0.8631, 0.25], ["O", "8c", 0.1873, 0.375, 0.0353], ["O", "8c", 0.2027, 0.3783, 0.4737]], "relaxed_in": "r²SCAN+U (U = 2.7 eV on Mo)", "starting_structure": "a calculated one from the Alexandria database"}, "values": {"magnetic_order": "ferromagnetic", "kind_of_order_is_decided_in_this_method": false, "net_moment_μB_per_formula_unit": 1.0, "magnetisation_T": 0.081, "site_moments_μB": {"Mo": 0.54}, "list_of_orders": [{"order": "parallel spins", "energy_meV_per_magnetic_atom": 0}, {"order": "spins opposed in none of the Mo–Mo pairs at 3.70 Å and half at 6.41 Å", "energy_meV_per_magnetic_atom": 0.3}, {"order": "spins opposed in none of the Mo–Mo pairs at 3.70 Å and all at 6.41 Å", "energy_meV_per_magnetic_atom": 0.7}, {"order": "spins opposed in half of the Mo–Mo pairs at 3.70 Å and none at 6.41 Å", "energy_meV_per_magnetic_atom": 2.7}, {"order": "spins opposed in all of the Mo–Mo pairs at 3.70 Å and all at 6.41 Å", "energy_meV_per_magnetic_atom": 6.1}]}, "ground_state": {"method": "r²SCAN+U", "program": "dft", "energy_above_hull_meV_per_atom": 1}, "notes_on_the_results": {"notes": ["By their coarse meshes of k-points, the list's energies can be several meV off.", "The magnetic order is undecided, since the lowest states are too close to rank with confidence. One of them has opposed spins and no net moment, and the values are for another.", "This is the lowest state found from ten collinear starts. The list's distances and energies, per Mo, are from rougher runs with fewer k-points, on the structure relaxed from parallel spins. With the full k-points, and relaxed only where that promised a gain, the best other state lies 0.3 meV per Mo higher. The gap depends on the order: in r²SCAN+U and on the same k-points, another state, with opposed spins and no net moment, has a gap that is 0.17 eV wider. In the rougher runs, an opposed order at +2.7 meV per Mo has a gap in r²SCAN+U that is 0.27 eV wider than parallel spins'. The list leaves out further states, from +2.7 up.", "The electrons with a U may settle in several states, and this is the lowest that a search found in this cell. A run that starts from free atoms' orbitals, with high parallel spins, ends instead in a metal. Before DFT's relaxation, which may have begun from a structure that a learned potential had relaxed, that lies 18 meV per atom above the lowest state that a search of the orbitals finds."]}}